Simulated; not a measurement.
{"formula": "Y2Co2SnGeC", "space_group": "Cm", "property": "electric field gradients and quadrupole couplings", "method": {"name": "r²SCAN", "program": "dft", "known_error": "In our tests on 74 crystals, none a known magnet or with a U, 83 quadrupole couplings lay typically 10% from the measured ones, but small ones can be far off, and in four salts with nearly degenerate d orbitals Fe's Mössbauer splittings were mostly 1.6 to 3 times too large."}, "notes": ["The gradients are for atoms at rest. Vzz is the tensor's principal value of largest size. A coupling is the size of eQVzz/h, for the isotope's tabulated quadrupole moment Q (Stone, IAEA, INDC(NDS)-0833, 2021). A site's number counts its element's sites in the structure's order.", "Spin–orbit coupling is left out, which can move the gradients at and beside Sn. In our tests it moved some heavy elements' by next to nothing, and Bi's in Bi₂Se₃ by over half.", "At Y1, Y2, Sn, Ge and C, a coarser mesh of k-points may change the gradient by up to a quarter, or by 0.04 × 10²¹ V/m² where it is small.", "The remaining notes are on the crystal's structure and ground state.", "r²SCAN puts the magnetic metals Cr, Fe and Co too low in energy beside many of their compounds, so one that has been made can seem unstable, most of all where that element is among its competing phases.", "r²SCAN can give a metal moments that are too large, or that the real one lacks, and can choose the wrong order."], "structure": {"cell": {"a": 11.034, "b": 3.998, "c": 7.015, "beta": 128.4}, "sites": [["Y", "2a", 0, 0, 0], ["Y", "2a", 0.1111, 0, 0.5681], ["Co", "2a", 0.3605, 0, 0.1815], ["Co", "2a", 0.7303, 0, 0.3377], ["Sn", "2a", 0.3936, 0, 0.577], ["Ge", "2a", 0.72, 0, 0.9863], ["C", "2a", 0.5489, 0, 0.2724]], "relaxed_in": "r²SCAN", "starting_structure": "a calculated one from the Open Quantum Materials Database"}, "values": {"sites": {"Y1": {"Vzz_1e21_V_per_m2": -3.99, "asymmetry": 0.35}, "Y2": {"Vzz_1e21_V_per_m2": -1.63, "asymmetry": 0.61}, "Co1": {"Vzz_1e21_V_per_m2": 3.93, "asymmetry": 0.07, "isotope": "59Co", "quadrupole_coupling_size_MHz": 39.9, "highest_NQR_line_MHz": 8.54}, "Co2": {"Vzz_1e21_V_per_m2": 3.59, "asymmetry": 0.03, "isotope": "59Co", "quadrupole_coupling_size_MHz": 36.5, "highest_NQR_line_MHz": 7.82}, "Sn": {"Vzz_1e21_V_per_m2": 13.0, "asymmetry": 0.06}, "Ge": {"Vzz_1e21_V_per_m2": 10.8, "asymmetry": 0.16, "isotope": "73Ge", "quadrupole_coupling_size_MHz": 51.4, "highest_NQR_line_MHz": 8.55}, "C": {"Vzz_1e21_V_per_m2": -3.05, "asymmetry": 0.36}}}, "ground_state": {"method": "r²SCAN", "program": "dft", "energy_above_hull_meV_per_atom": 41, "magnetic_order": "antiferromagnetic"}, "notes_on_the_results": {"notes": ["By Löwdin's projections, Co1's d orbitals hold 7.85 electrons, and dxy + dx²−y² − (dxz + dyz)/2 − dz² is +0.30, with z along the axis of Vzz; Co2's d orbitals hold 7.86 electrons, and dxy + dx²−y² − (dxz + dyz)/2 − dz² is +0.30, with z along the axis of Vzz. These counts move charge from anions to cations, so they compare only between sites with like neighbours, and to about 0.03 electron. A positive imbalance makes Vzz more positive, but uneven p orbitals, which aren't counted, often outweigh it.", "The gradients are those of the magnetic state, whose order, uneven filling of the orbitals or slight distortion can give a site a gradient or an asymmetry that the structure's symmetry forbids. Where it makes a site's atoms differ, the largest is given. Vzz runs from +3.49 to +3.59 at Co2. An NQR line leaves out the hyperfine field of that order, which would split it."]}, "run_times": {"this_property": ["r²SCAN single point with electric field gradients, 2 runs (28 atoms, spin-polarised): 4.4 min (120 k-points) and 14 min (240 k-points) on 16 vCPUs (AMD EPYC).", "r²SCAN single point (28 atoms, 288 k-points, spin-polarised): 15 min on 16 vCPUs (AMD EPYC).", "Together these used 9.0 vCPU-hours."]}}